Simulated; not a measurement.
{"formula": "Ga8O5(BO4)(BO3)3", "space_group": "Cm", "property": "orbital make-up of the electronic states", "method": {"name": "r²SCAN, with Löwdin's projections of the states", "program": "our DFT code", "known_error": "In our tests on 61 crystals, our DFT code and VASP agreed within 0.05 eV on a centre and 1 point on a share nine times in ten, but another choice of orbitals often changes a share by 10 to 60% of itself, and typically moves a centre by 0.1 eV, or by 0.3 for an early metal's d and 0.7 for a metal's p."}, "notes": ["Our DFT code projects the states on free atoms' orbitals, made orthogonal by Löwdin's method, and our own script averages over energy, so counts and shares are approximate.", "A shell's centre is the mean energy of the middle 80% of its filled states, over all its element's atoms, and its marks are the means around their 10% and 90% points. Its count includes its share of the bonds, so a formally empty shell has one too.", "What a shell has below the lowest energy that is counted, as in the 2s bands of N, O and F, is left out, so its count can be short.", "Energies are from the valence-band top, and states are counted down to −12 eV, or −17 for Ga 4s. A shell may have gaps between its marks, so its centre is a mean and needn't be a level. Weight in a distant band can pull a mark far out, and the centre too.", "The shares of the highest filled and the lowest empty state are means over any states that are degenerate with them. Those within 0.3 eV can differ, since a flatter band nearby can outweigh that state.", "The remaining notes are on the crystal's structure and ground state.", "The gap in r²SCAN is typically 20 to 30% too narrow, by our tests."], "caution": "Some of these results are doubtful; see the notes after them.", "structure": {"cell": {"a": 15.157, "b": 5.738, "c": 10.84, "beta": 134.01}, "sites": [["Ga", "2a", 0, 0, 0], ["Ga", "2a", 0.014, 0, 0.5555], ["Ga", "2a", 0.1478, 0, 0.4558], ["Ga", "2a", 0.8184, 0, 0.1646], ["Ga", "4b", 0.2423, 0.2491, 0.3237], ["Ga", "4b", 0.2455, 0.2474, 0.8314], ["B", "2a", 0.2048, 0, 0.0426], ["B", "2a", 0.4914, 0, 0.0368], ["B", "2a", 0.4916, 0, 0.5978], ["B", "2a", 0.7285, 0, 0.5608], ["O", "2a", 0.0735, 0, 0.9248], ["O", "2a", 0.127, 0, 0.245], ["O", "2a", 0.1935, 0, 0.6727], ["O", "2a", 0.2475, 0, 0.9548], ["O", "2a", 0.3659, 0, 0.478], ["O", "2a", 0.6141, 0, 0.1747], ["O", "2a", 0.7501, 0, 0.7058], ["O", "2a", 0.7858, 0, 0.9693], ["O", "2a", 0.8491, 0, 0.4249], ["O", "2a", 0.9879, 0, 0.3558], ["O", "4b", 0.0581, 0.2953, 0.66], ["O", "4b", 0.2178, 0.2927, 0.4862], ["O", "4b", 0.2584, 0.2127, 0.162], ["O", "4b", 0.4263, 0.2079, 0.9642]], "relaxed_in": "r²SCAN", "starting_structure": "a calculated one from the Materials Project"}, "values": {"filled_shells": {"Ga 4s": {"electrons_per_atom": 0.5, "centre_eV": -6.76, "lower_mark_eV": -8.4, "upper_mark_eV": -3.9}, "Ga 4p": {"electrons_per_atom": 0.7, "centre_eV": -4.58, "lower_mark_eV": -7.3, "upper_mark_eV": -2.2}, "B 2p": {"electrons_per_atom": 1.0, "centre_eV": -5.13, "lower_mark_eV": -7.3, "upper_mark_eV": -3.2}, "O 2p": {"electrons_per_atom": 4.9, "centre_eV": -3.46, "lower_mark_eV": -7.1, "upper_mark_eV": -1.2}}, "shares_within_0.3_eV_of_the_valence_band_top_percent": {"O 2p": 96, "Ga 4p": 2, "the rest": 2}, "shares_within_0.3_eV_of_the_conduction_band_bottom_percent": {"Ga 4s": 49, "O 2p": 6, "Ga 4p": 5, "B 2p": 1, "the rest": 39}, "shares_of_the_highest_filled_state_percent": {"O 2p": 97, "Ga 4p": 1, "the rest": 1}, "shares_of_the_lowest_empty_state_percent": {"Ga 4s": 54, "O 2p": 4, "Ga 4p": 1, "the rest": 41}}, "ground_state": {"method": "r²SCAN", "program": "our DFT code", "energy_above_hull_meV_per_atom": 31, "magnetic_order": "none"}, "notes_on_the_results": {"notes": ["The rest of the states lies in shells that aren't named, such as most elements' outer s, or in no orbital, as between the atoms. At the lowest empty state it is so large that the named shells are a poor description.", "The remaining notes are on the crystal's structure and ground state.", "Learned potentials relaxed some other structures of this formula and put them higher, and DFT didn't calculate them, so one may still be lower."]}, "run_times": {"this_property": ["Our DFT code, r²SCAN single point with density of states (30 atoms, 5×5×5 k-mesh, 11×11×11 k-mesh for the density of states): 4.1 min on 16 vCPUs (AMD EPYC)."]}}